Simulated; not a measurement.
{"series": "Loss of py from MF3(py) as a neutral molecule, in the gas", "what_changes": "the central atom, M", "about": "These values are gathered from the members' own records, and the series may have further members that aren't given here. A pair of members is compared in the methods that have both. The methods disagree on it if two put it in opposite orders, each by more than any stated margin, and it's otherwise too close to tell if one is within that margin. Signs are counted likewise. A percentage is null where the mean size is within the margin. Agreement between methods doesn't show that they're right.", "quantities": [{"quantity": "the reaction's enthalpy at 298 K, in kJ/mol", "methods_and_checks": ["Single points, in Gaussian bases, on PBE0-D3(BJ) structures, with shared vibrational and spin–orbit terms. CCSD(T) is in a triple-zeta basis, with MP2's correction to quadruple zeta. A member may never have been made. The check that follows covers only the members that are marked as within it. On 25 measured binding enthalpies of neutral ligands (mostly CO on transition metals, and amines and ethers on group 13), ωB97M-V is off by a mean of 13 kJ/mol (12%), and misses the marks that were set beforehand."], "members": [{"member": "BF3(py)", "note": "It's within the check.", "ωB97M-V": 100.4, "PBE0-D3(BJ)": 101.9, "r²SCAN-D4": 103.8, "ωB97M(2)": 100.0, "CCSD(T)": 98.1}, {"member": "AlF3(py)", "note": "It's within the check.", "ωB97M-V": 179.0, "PBE0-D3(BJ)": 180.6, "r²SCAN-D4": 183.5, "ωB97M(2)": 178.7, "CCSD(T)": 177.5}, {"member": "GaF3(py)", "note": "It's within the check.", "ωB97M-V": 166.5, "PBE0-D3(BJ)": 165.5, "r²SCAN-D4": 170.6, "ωB97M(2)": 168.7, "CCSD(T)": 171.5}, {"member": "InF3(py)", "note": "It's within the check.", "ωB97M-V": 152.4, "PBE0-D3(BJ)": 149.9, "r²SCAN-D4": 152.7, "ωB97M(2)": 155.4, "CCSD(T)": 156.2}], "agreement": {"margin": 4.0, "all methods": {"on_each_member's_sign": {"agree": 4, "disagree": 0}, "on_each_pair's_order": {"agree": 6, "disagree": 0}}, "PBE0-D3(BJ) against ωB97M-V": {"on_each_member's_sign": {"agree": 4, "disagree": 0}, "on_each_pair's_order": {"agree": 6, "disagree": 0}, "mean_difference": -0.1, "mean_absolute_difference_as_percent_of_the_mean_size": 1.1, "mean_absolute_difference_in_changes_between_members_as_percent_of_their_mean_size": 5.9}, "r²SCAN-D4 against ωB97M-V": {"on_each_member's_sign": {"agree": 4, "disagree": 0}, "on_each_pair's_order": {"agree": 6, "disagree": 0}, "mean_difference": 3.07, "mean_absolute_difference_as_percent_of_the_mean_size": 2.1, "mean_absolute_difference_in_changes_between_members_as_percent_of_their_mean_size": 5.3}, "ωB97M(2) against ωB97M-V": {"on_each_member's_sign": {"agree": 4, "disagree": 0}, "on_each_pair's_order": {"agree": 6, "disagree": 0}, "mean_difference": 1.12, "mean_absolute_difference_as_percent_of_the_mean_size": 1.0, "mean_absolute_difference_in_changes_between_members_as_percent_of_their_mean_size": 5.1}, "CCSD(T) against ωB97M-V": {"on_each_member's_sign": {"agree": 4, "disagree": 0}, "on_each_pair's_order": {"agree": 6, "disagree": 0}, "mean_difference": 1.25, "mean_absolute_difference_as_percent_of_the_mean_size": 2.1, "mean_absolute_difference_in_changes_between_members_as_percent_of_their_mean_size": 10.9}}}, {"quantity": "the length of the bond that breaks, in Å", "methods_and_checks": ["Relaxed in PBE0-D3(BJ), in the DFT code. On 33 measured gas-phase bond lengths, PBE0-D3(BJ) is off by a mean of 0.009 Å (0.5%), and passes the marks that were set beforehand."], "members": [{"member": "BF3(py)", "PBE0-D3(BJ)": 1.656}, {"member": "AlF3(py)", "PBE0-D3(BJ)": 1.969}, {"member": "GaF3(py)", "PBE0-D3(BJ)": 2.012}, {"member": "InF3(py)", "PBE0-D3(BJ)": 2.232}]}]}